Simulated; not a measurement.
{"formula": "Co2HfAl", "space_group": "Fm-3m", "property": "surface energy and work function", "of": {"face": "(1 0 0)", "terminations": ["HfAl, with 2 Co at 1.48 Å beneath it as cut", "2 Co, with HfAl at 1.48 Å beneath it as cut"]}, "method": {"name": "r²SCAN on a slab", "program": "dft", "known_error": "In our r²SCAN tests on four faces of Fe and Ni, work functions were 0.25 to 1.0 eV too low, and Fe's mean surface energy matched measurement; other magnets' are untested."}, "notes": ["The slab was started in the crystal's magnetic order, and no other was tried at the face.", "The surface stress is rough: in our test on one face of a metal, it went from 0.8 to 1.9 N/m with the mesh and the thickness.", "The moments are sizes, for each element's outermost atoms, however deep those lie. Each is within a sphere whose radius is about 0.4 of its atom's shortest bond, so a change in that bond at the face changes the value by that alone.", "The cut breaks 21.6 Co–Al (2.61 Å), 21.6 Co–Hf (2.61 Å), 10.8 Co–Co (2.95 Å) and 10.8 Hf–Al (2.95 Å) bonds per nm², for the two new faces together.", "The slab's two sides differ, so its energy and stress are their means, and any pair of numbers is in the order of the terminations.", "The slab is bare and stoichiometric. A learned potential (PET-OMat) chose its cut and starting positions, from which r²SCAN relaxed it, with its middle held. A reconstruction may have been missed, and no other thickness was tried.", "The values leave out spin–orbit coupling.", "The remaining notes are on the crystal's structure and ground state.", "r²SCAN can give a metal moments that are too large, or that the real one lacks, and can choose the wrong order."], "caution": "The crystal's structure or ground state is in some doubt; see the notes after the results.", "values": {"mean_surface_energy_J_per_m2": 2.75, "work_function_eV": [3.49, 4.31], "mean_tensile_surface_stress_averaged_over_directions_N_per_m": 3.1, "outer_atoms_move_out_from_slab_middle_A": [{"Hf": 0.04, "Al": -0.06}, {"Co": -0.07}], "moment_within_spheres_of_topmost_atoms_μB": [{"Co": 1.35}, {"Co": 1.49}], "their_moment_within_spheres_in_the_crystal_μB": [{"Co": 1.17}, {"Co": 1.17}]}, "structure": {"cell": {"a": 6.029}, "sites": [["Co", "8c", 0.25, 0.25, 0.25], ["Hf", "4a", 0, 0, 0], ["Al", "4b", 0.5, 0.5, 0.5]], "relaxed_in": "r²SCAN", "starting_structure": "a calculated one from the Materials Project", "slab": {"atoms": 16, "thickness_A": 11.8, "surface_cell": {"a": 4.31, "b": 4.31, "gamma": 90.0}}}, "ground_state": {"method": "r²SCAN", "program": "dft", "energy_above_hull_meV_per_atom": 0, "magnetic_order": "antiferromagnetic"}, "notes_on_the_results": {"notes": ["Another cut of this face gives 2.78 J/m².", "The remaining notes are on the crystal's structure and ground state.", "In its magnetic order, a distortion strains the crystal by up to 2.1%, which is averaged out in the structure that is given."]}, "run_times": {"this_property": ["The learned potential PET-OMat, first guess at the structure, which DFT may not use (8 atoms): 8 s on 4 vCPUs (Intel Xeon).", "The learned potential PET-OMat, screening and relaxations of candidate slabs, 3 runs (at most 96 atoms): from 27 s (1 face) to 77 s (8 faces) on 16 vCPUs, summing to 2.3 min.", "r²SCAN relaxation in a fixed cell, 6 runs (spin-polarised, cell with vacuum): from 60 s (24 atoms, 63 k-points, 4 steps) to 3.7 min (48 atoms, 27 k-points, 6 steps) on 16 vCPUs, summing to 9.9 min.", "r²SCAN single point, 8 runs (spin-polarised): from 12 s (8 atoms, 1,859 k-points) to 3.0 min (48 atoms, 52 k-points, cell with vacuum) on 16 vCPUs, summing to 11 min.", "r²SCAN single point, 3 runs (spin-polarised): from 1.7 min (8 atoms, 2,080 k-points) to 3.3 min (8 atoms, 1,976 k-points) on 4 vCPUs (Intel Xeon), summing to 6.8 min.", "Together these used 6.7 vCPU-hours.", "These runs were for 6 cuts of its faces together."]}}